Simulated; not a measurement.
{"formula": "AgCd2InS4", "space_group": "Cm", "property": "effective masses", "method": {"name": "r²SCAN+rVV10 without spin–orbit coupling or phonons, as the bare bands' conductivity masses, averaged over each edge's carriers at 300 K", "program": "The DFT code and BoltzTraP2 26.3.1"}, "notes": ["A carrier's mass is the harmonic mean over directions.", "The distance to the next band is the least at one k-point, among the states within 0.1 eV of the edge.", "The remaining notes are on the crystal's structure and ground state.", "r²SCAN+rVV10 puts Cu's and Ag's filled d levels too high, so such a compound's gap is typically 0.6 to 1.1 eV too narrow, and can close."], "caution": "Some of these results are doubtful; see the notes after them.", "structure": {"cell": {"a": 15.053, "b": 4.11, "c": 7.151, "beta": 116.96}, "sites": [["Ag", "2a", 0, 0, 0], ["Cd", "2a", 0.2413, 0, 0.5728], ["Cd", "2a", 0.7507, 0, 0.0965], ["In", "2a", 0.4919, 0, 0.5238], ["S", "2a", 0.1868, 0, 0.1893], ["S", "2a", 0.4279, 0, 0.7795], ["S", "2a", 0.6784, 0, 0.6935], ["S", "2a", 0.9433, 0, 0.2934]], "relaxed_in": "r²SCAN+rVV10", "starting_structure": "a calculated one from the Materials Project"}, "values": {"electron_mass_mₑ": 0.15, "electron_masses_by_direction_mₑ": {"along b": 0.14, "normal to the bc plane": 0.15, "along c": 0.16}, "electron_density_of_states_mass_mₑ": 0.14, "effective_density_of_conduction_states_at_300_K_per_cm3": 1.3e+18, "conduction_bottom_at": "Γ", "distance_to_the_next_conduction_band_eV": 1.27, "hole_mass_mₑ": 0.89, "hole_masses_by_direction_mₑ": {"along b": 0.33, "along c": 3.0, "normal to the bc plane": 27}, "hole_density_of_states_mass_mₑ": 2.1, "effective_density_of_valence_states_at_300_K_per_cm3": 7.7e+19, "valence_top_at": "Γ", "distance_to_the_next_valence_band_eV": 0.15}, "ground_state": {"method": "r²SCAN+rVV10", "program": "dft", "energy_above_hull_meV_per_atom": 27, "magnetic_order": "none"}, "notes_on_the_results": {"notes": ["The gap of these bands, 0.57 eV, is well under HSE06's with spin–orbit coupling, 1.25, so a light band's mass is probably too light."], "on_the_method": {"known_error": "These bands' gap is far from HSE06's, which our tests don't cover, and a light band's mass can then be off by a factor of two or more."}}, "run_times": {"this_property": ["r²SCAN+rVV10 single point with band energies, 5 runs (8 atoms, 135 k-points): from 6 s (bands at 85 k-points) to 14 s (bands at 320 k-points) on 16 vCPUs (AMD EPYC), summing to 55 s.", "BoltzTraP2, band interpolation and Boltzmann transport (8 atoms, 4 bands, 512 irreducible k-points): 5 s on 4 vCPUs (Intel Xeon).", "Together these used 15 vCPU-minutes."]}}